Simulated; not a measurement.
{"formula": "Ti2CuZn6", "space_group": "Cmmm", "property": "Bader charges", "method": {"name": "r²SCAN, with Bader's analysis of the density", "program": "our DFT code", "known_error": "In our tests on over 100 crystals, our DFT code's and VASP's mean charges of an element differed by 0.01 e in the median, and by about 0.3 e at most, in perchlorates, where our DFT code's match a calculation with all the electrons."}, "notes": ["Sites are numbered by element in the order of the structure's list, and are given only where an element's atoms differ by 0.05 e or more.", "A Bader charge is not an oxidation state: in a salt it's usually smaller, and in an alloy it also counts how the atoms share the space.", "Our own script averages the atoms' charges, and gives any maximum of the density on a bond between two like atoms of a non-metal or metalloid to those atoms.", "Electrons between the atoms, as in an electride, count as an atom's unless the density has a maximum there."], "caution": "The crystal's structure or ground state is in some doubt; see the notes after the results.", "values": {"mean_charges_e": {"Ti": 1.29, "Cu": -0.47, "Zn": -0.35}, "charges_of_unlike_sites_e": {"Zn1": -0.19, "Zn2": -0.44}, "mean_basin_volumes_Å3": {"Ti": 12.0, "Cu": 14.3, "Zn": 15.5}}, "structure": {"cell": {"a": 6.321, "b": 10.399, "c": 3.997}, "sites": [["Ti", "4i", 0, 0.2849, 0], ["Cu", "2c", 0.5, 0, 0.5], ["Zn", "4g", 0.2294, 0, 0], ["Zn", "8q", 0.1952, 0.1401, 0.5]], "relaxed_in": "r²SCAN", "starting_structure": "a calculated one from the Alexandria database"}, "ground_state": {"method": "r²SCAN", "program": "our DFT code", "energy_above_hull_meV_per_atom": 99, "magnetic_order": "antiferromagnetic", "kind_of_order_is_decided_in_this_method": false}, "notes_on_the_results": {"notes": ["The remaining notes are on the crystal's structure and ground state.", "The magnetic order is undecided, since the lowest states are too close to rank with confidence. Only some starts reach its moments, and DFT often gives such a metal moments that the real one lacks, so this one's may not be real."]}, "run_times": {"this_property": ["Our DFT code, r²SCAN single point with Bader charges (18 atoms, 384 k-points, spin-polarised): 83 s on 16 vCPUs (Intel Xeon)."]}}